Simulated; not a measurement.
{"formula": "LiLa2FeO6", "space_group": "R-3", "property": "lattice thermal conductivity", "of": {"temperature_K": 300}, "method": {"name": "the phonons' Boltzmann equation with three-phonon, four-phonon and isotope scattering but none by spins, and wave-like tunnelling between branches, on forces from r²SCAN+U", "program": "The DFT code, phono3py 4.13 and FourPhonon 1.3, with our own scripts for the force constants", "known_error": "In our test of r²SCAN near 300 K on 44 crystals that are bonded in three dimensions, it lay typically 13% above single crystals' measured values and 50% above polycrystals', and one in ten was off by a factor of 2. None of those was a metal or a magnet, or held hydrogen."}, "notes": ["The crystal is taken as perfectly ordered, and any mixing of its elements on one kind of site, as in a solid solution, would usually lower the conductivity, and greatly if their masses differ widely.", "The conductivity is a mean over directions, for the perfect lattice as it is at 0 K, whether or not that survives to this temperature.", "The force constants were fitted to the forces in 70 randomly displaced supercells, with Born charges found by perturbation theory with PBEsol+U, on the crystal as relaxed in that, with a U of 3.5 eV on Fe.", "The strongest bonds set the cubic forces' share, which says little of a loosely held atom.", "The carriers' medians are weighted by the heat that each mode carries, and that of the free path needn't be the product of the other two. These medians follow whichever modes still carry the heat, so more scattering can raise them.", "Branches are counted from the lowest at each wavevector.", "The phonons' mesh has 1,215 wavevectors, and a listed mode's share of the heat is that of all its equivalent wavevectors together. The modes nearest Γ also stand for the longer waves that the mesh misses, so their shares, and those of the lowest frequencies, depend on the mesh.", "Tunnelling between branches is in the conductivity, and is left out of the shares of the heat and of the medians.", "The heat capacity and the diffusivity too are the vibrations' alone.", "Wavevectors q are in the reciprocal axes of the conventional cell.", "The remaining notes are on the crystal's structure and ground state.", "In our tests on oxides, the gap in r²SCAN with a U missed measured ones by 0.5 eV on average, and was about as often too wide as too narrow.", "r²SCAN+U can choose the wrong magnetic order, or give one to a crystal that really has none."], "structure": {"cell": {"a": 5.459, "c": 13.111}, "sites": [["Li", "3a", 0, 0, 0], ["La", "6c", 0, 0, 0.2497], ["Fe", "3b", 0, 0, 0.5], ["O", "18f", 0.0176, 0.4599, 0.2472]], "relaxed_in": "r²SCAN+U (U = 2.5 eV on Fe)", "starting_structure": "a calculated one from the Materials Project"}, "values": {"conductivity_W_per_m_K": 2.4, "conductivity_by_axis_W_per_m_K": {"a": 2.1, "b": 2.1, "c": 3.0}, "isotopically_pure_conductivity_W_per_m_K": 2.4, "conductivity_in_100_nm_grains_W_per_m_K": 2.2, "conductivity_by_axis_within_one_100_nm_grain_W_per_m_K": {"a": 1.9, "b": 1.9, "c": 2.7}, "frequency_below_which_heat_is_carried_in_100_nm_grains_cm-1": {"50%": 89, "90%": 543}, "percent_of_heat_by_the_lowest_three_branches_in_100_nm_grains": 56, "lattice_thermal_diffusivity_mm2_per_s": 0.83, "isochoric_heat_capacity_MJ_per_m3_K": 2.89, "heat_carriers": {"median_free_path_nm": 4.2, "median_speed_km_per_s": 2.4, "median_lifetime_ps": 2.2, "percent_of_heat_capacity_that_carries_half_the_heat": 2.8}, "frequency_below_which_heat_is_carried_cm-1": {"50%": 80, "90%": 532}, "percent_of_heat_by_frequency_cm-1": {"0 to 100": 60, "100 to 200": 16, "200 to 300": 6, "300 to 400": 2, "400 to 500": 3, "500 to 600": 10, "over 600": 2}, "percent_of_heat_by_branch": {"1": 17, "2": 26, "3": 17, "4": 3, "5": 2, "6": 3, "7 to 30": 32}, "modes_that_carry_the_most_heat": [{"branch": 2, "at": "q = (1/9, 0, 0)", "equivalent_wavevectors": 6, "frequency_cm-1": 27, "speed_km_per_s": 3.5, "lifetime_ps": 15, "percent_of_heat": 3.4}, {"branch": 3, "at": "q = (0, 0, 1/5)", "equivalent_wavevectors": 2, "frequency_cm-1": 33, "speed_km_per_s": 6.3, "lifetime_ps": 15, "percent_of_heat": 2.3}, {"branch": 3, "at": "q = (1/9, 0, 0)", "equivalent_wavevectors": 6, "frequency_cm-1": 42, "speed_km_per_s": 4.8, "lifetime_ps": 4.8, "percent_of_heat": 2.0}, {"branch": 3, "at": "q = (1/9, 0, 1/5)", "equivalent_wavevectors": 6, "frequency_cm-1": 55, "speed_km_per_s": 5.4, "lifetime_ps": 4.7, "percent_of_heat": 2.0}, {"branch": 1, "at": "q = (1/9, 0, 0)", "equivalent_wavevectors": 6, "frequency_cm-1": 23, "speed_km_per_s": 3.1, "lifetime_ps": 11, "percent_of_heat": 1.9}, {"branch": 2, "at": "q = (0, 1/9, 1/5)", "equivalent_wavevectors": 6, "frequency_cm-1": 31, "speed_km_per_s": 3.4, "lifetime_ps": 11, "percent_of_heat": 1.9}, {"branch": 2, "at": "q = (1/9, 0, 1/5)", "equivalent_wavevectors": 6, "frequency_cm-1": 30, "speed_km_per_s": 3.1, "lifetime_ps": 12, "percent_of_heat": 1.6}, {"branch": 3, "at": "q = (0, 1/9, 1/5)", "equivalent_wavevectors": 6, "frequency_cm-1": 52, "speed_km_per_s": 5.2, "lifetime_ps": 3.2, "percent_of_heat": 1.3}], "heat_capacity_weighted_anharmonic_linewidth_percent_of_frequency": 3.5, "cubic_forces_at_classical_thermal_displacements_percent_of_harmonic": 14, "four_phonon_percent_of_heat_carrying_phonons_scattering": 14, "tunnelling_percent_of_conductivity": 14}, "ground_state": {"method": "r²SCAN+U", "program": "dft", "energy_above_hull_meV_per_atom": 0, "magnetic_order": "antiferromagnetic"}, "notes_on_the_results": {"notes": ["The forces are those of the antiferromagnetic state that was calculated, at 0 K. Its spins then have less symmetry than the crystal, so the fit averages the force constants over their domains, and misses the harmonic forces by 1.0%. Heat that the spins carry is left out, and so is their scattering of phonons. That scattering would lower the lattice's part, above all where the spins are disordered. In our test at 300 K, MnF₂, MnO and MnTe, and NiO and Fe₂O₃ with a U, came out at 0.7 to 1.4 times their measured conductivities, but Cr₂O₃ at 3.4 times.", "The conductivity would be 15% higher without four-phonon scattering, and 2% lower in the relaxation-time approximation.", "Our own correction for the longest sound waves, which phono3py's mesh samples poorly, gives 7% of the conductivity.", "The grains' walls are taken to scatter every phonon. The conductivity in grains includes 0.35 W/(m K) of tunnelling, which was calculated again with the walls' scattering added to the modes' widths. The values by axis within one grain include tunnelling.", "Tunnelling isn't calculated again for the mean values without four-phonon scattering and with one isotope of each element, but is held at 0.34 W/(m K).", "By the fitted force constants, the lowest optical mode at Γ is 66 cm⁻¹, with 89% of its kinetic energy on O and 11% on La; and the lowest mode of the waves that double the cell, at q = (0, 1/2, 1), is 59 cm⁻¹, with 71% of its kinetic energy on La and 29% on O. A mode can be low because its atoms are heavy, so these shares needn't show which atom is held most loosely.", "A separate calculation of its harmonic spectrum, by frozen waves, found no imaginary mode at its own wavevectors."]}, "run_times": {"this_property": ["Drawing of randomly displaced supercells: 2 s on 4 vCPUs (AMD EPYC).", "r²SCAN+U single point, 74 runs (spin-polarised): from 20 s (60 atoms, 12 k-points) to 1.8 min (100 atoms, 18 k-points) on 16 vCPUs, summing to 51 min.", "PBEsol+U single point (20 atoms, 36 k-points, spin-polarised): 18 s on 4 vCPUs (AMD EPYC).", "PBEsol+U single point (20 atoms, 192 k-points, spin-polarised): 17 s on 16 vCPUs (AMD EPYC).", "PBEsol+U relaxation (20 atoms, 36 k-points, spin-polarised, 11 steps): 18 s on 16 vCPUs (AMD EPYC).", "PBEsol+U single point with band energies, 2 runs (20 atoms, 192 k-points, spin-polarised): 18 s (bands at 30 k-points) and 40 s (bands at 155 k-points) on 16 vCPUs (AMD EPYC).", "PBEsol+U DFPT permittivity and Born charges with their ground state (20 atoms, 96 k-points, further k-points of its own for the field's response, spin-polarised): 57 s on 16 vCPUs (AMD EPYC).", "phono3py and FourPhonon, phonon Boltzmann transport with three-phonon scattering and randomly sampled four-phonon processes, after a fit of force constants to given forces (10 atoms, 1,215 three-phonon q-points): 4.0 min on 16 vCPUs (AMD EPYC).", "Together these used 15 vCPU-hours."]}}